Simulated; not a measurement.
{"formula": "Sr2MgZn", "space_group": "P4/mmm", "property": "relaxed structure and formation energy", "method": {"name": "r²SCAN", "program": "dft", "known_error": "On alloys and other crystals with few anions or none in our tests, it missed measured formation enthalpies by 0.05 eV per atom and volumes by 1.5% on average. Its competing phases and elements may have used any of our builds. Put on one zero, their energies agreed within 0.13 meV per atom in nine of ten, but about one magnetic run in fifty ended in another state."}, "notes": ["A learned potential took the relaxation's first steps, and DFT finished it. No distortion of lower symmetry was looked for, except any that an order of spins or orbitals brings, so the crystal may be unstable against one.", "The hull is built from a list of measured and predicted phases of these elements, in the same method. Most of those were relaxed by a learned potential and then loosely by DFT, which in a few left the potential's cell as it was.", "The states at the Fermi level are averaged over about 0.1 eV.", "The formation energy is relative to fcc Sr (ferromagnetic in r²SCAN, unlike the real metal; the moments lower that metal by about 8 meV per Sr atom), hcp Mg and hcp Zn.", "Our list of phases has no other structure of this formula, so none was compared."], "values": {"formation_energy_eV_per_atom": -0.102, "energy_above_hull_meV_per_atom": 39, "cohesive_energy_eV_per_atom": 1.8, "band_gap_eV": 0.0, "states_at_fermi_level_per_eV_per_atom": 0.77, "unenhanced_sommerfeld_coefficient_mJ_per_K2_per_mol_of_atoms": 1.81, "density_g_per_cm3": 3.34, "volume_Å3_per_atom": 32.89, "magnetic_order": "none", "dimensions_of_bonding": 3, "is_polar": false, "nearest_neighbours_Å": {"Sr–Zn": 3.38, "Sr–Mg": 3.63}, "neighbours": {"Sr": "4 Zn at 3.38 Å, 4 Mg at 3.63 Å and 5 Sr (1 at 3.77 and 4 at 3.96 Å)", "Mg": "8 Sr at 3.63 Å", "Zn": "8 Sr at 3.38 Å [cube]"}, "shortest_distances_of_other_pairs_Å": {"Mg–Mg": 3.96, "Zn–Zn": 3.96}, "lowest_mixture_of_other_formulas": [{"formula": "SrZn", "space_group": "Pnma", "share_of_atoms": 0.5, "formation_energy_eV_per_atom": -0.201, "structure_is_from": "the Materials Project"}, {"formula": "SrMg2", "space_group": "P6_3/mmc", "share_of_atoms": 0.375, "formation_energy_eV_per_atom": -0.111, "structure_is_from": "the Materials Project"}, {"formula": "Sr", "share_of_atoms": 0.125}], "energy_above_that_mixture_meV_per_atom": 39}, "structure": {"cell": {"a": 3.962, "c": 8.382}, "sites": [["Sr", "2g", 0, 0, 0.2753], ["Mg", "1c", 0.5, 0.5, 0], ["Zn", "1d", 0.5, 0.5, 0.5]], "relaxed_in": "r²SCAN", "before_relaxation": {"source": "a calculated one from the Alexandria database", "space_group": "P4/mmm", "cell": {"a": 3.971, "c": 8.365}, "sites": [["Sr", "2g", 0, 0, 0.2716], ["Mg", "1c", 0.5, 0.5, 0], ["Zn", "1d", 0.5, 0.5, 0.5]]}}, "notes_on_the_results": {"notes": ["The relaxed crystal is itself among the listed phases, one from Alexandria.", "No lower state came from starting with parallel or opposed spins."]}, "run_times": {"relaxation_and_ground_state": ["The learned potential PET-MAD, first guess at the structure, which DFT may not use (4 atoms): 14 s on 4 vCPUs (AMD EPYC).", "r²SCAN single point, 10 runs: from 5 s (4 atoms, 294 k-points, light settings) to 15 s (8 atoms, 150 k-points, spin-polarised, light settings) on 4 vCPUs (AMD EPYC), summing to 96 s.", "r²SCAN relaxation (4 atoms, 294 k-points, 5 steps): 13 s on 4 vCPUs (AMD EPYC).", "r²SCAN relaxation (4 atoms, 1,620 k-points, 5 steps): 14 s on 16 vCPUs (AMD EPYC).", "r²SCAN single point with band energies (4 atoms, 384 k-points, bands at 164 k-points): 12 s on 4 vCPUs (AMD EPYC).", "Together these used 13 vCPU-minutes."]}}